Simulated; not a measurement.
{"material": "amorphous SiO₂/largely crystalline HfO₂ with an oxide layer of 75% Ce and 25% Dy", "family": "dipole layers between amorphous silica and largely crystalline hafnia", "design": {"dopant": "Ce", "codopant": "Dy", "share": 25}, "added_cations_1e14_per_cm2": {"Ce": 5.44, "Dy": 1.81}, "method": "Learned potentials made this structure. NEP89 quenched the two films, and PET-MAD relaxed them, and then, with every mass set to 25 u, melted the middle of the stack at 5000 K, held it at 3200 K for 4.5 ps, cooled it to 1400 K in 9 ps and then to 100 K, and relaxed it. r²SCAN in our DFT code at 500 eV (PAW, Γ point, dipole correction) then relaxed it for up to 12 steps, towards 0.12 eV/Å. Atoms tagged 0 stayed where the potentials put them, and those tagged 2 moved as one body. The undoped stacks' and crystalline oxides' values were calculated beforehand in our DFT code, with the same PAW files. A threshold shift is the vacuum step of a blank, which is the same stack with a layer of HfO₂, less this stack's. The learned potential is poor for open 4f shells, so it melted Y in place of Dy, and only the DFT relaxation tells the two apart. There Dy is trivalent, with its 4f electrons held in the core, so their levels are left out of the gap.", "check_against_measurements": "This method missed its check: for six elements, differences between mean shifts were 0.32 V off, where 0.25 was allowed and predicting no change gives 0.44. That supports a large change's direction, and not its size. The other quantities are unchecked. No measured shift was compared for Ce. Measured with Dy alone, in other stacks: about −0.25 V from a 1 nm cap, of which an unknown share reached the interface (Van Elshocht et al., Journal of Vacuum Science and Technology B 27, 209, 2009).", "limits": "There is no silicon channel, gate metal or fixed charge, and the layer was put at the interface by hand. The potentials have no explicit long-range electrostatics. PET-MAD's energies favour large dipoles more than r²SCAN's do, so it probably exaggerates differences between layers. The slab's free faces can set its gap. The melt's height is fixed by an assumed volume for each oxide, which the added thickness mostly repeats.", "note": "This is one small glass. Its step scatters from glass to glass by 0.6 to 1.2 V, depending on the layer, so only the mean of many is a prediction. A state's shares are as our DFT code divides it among the atoms, and another division would give other shares.", "caution": "Some of these results are doubtful; see the notes after them.", "zero_of_the_shifts": "The blank only adds HfO₂ to HfO₂, which should shift nothing, yet its vacuum step lies 0.26 ± 0.05 V from that of the stack with no layer, for an unknown cause. So the zero of these shifts is unsure by about that much, and those from the blank were mostly more negative than the measured ones.", "threshold_shift_of_all_cells_V": {"mean": -0.391, "standard_error": 0.057, "cells": 126, "mean_from_the_stack_with_no_layer": -0.13}, "r2SCAN": {"vacuum_step_hafnia_less_silica_eV": -1.058, "slab_gap_eV": 1.434, "highest_filled_state_shares": {"O": 0.95, "Si": 0.0, "Hf": 0.04, "Ce": 0.0, "Dy": 0.0}, "lowest_empty_state_shares": {"O": 0.03, "Si": 0.0, "Hf": 0.0, "Ce": 0.96, "Dy": 0.0}, "threshold_shift_V": -0.281, "largest_force_left_eV_per_angstrom": 0.113, "dopants": {"Ce": {"effective_coordination_number": 4.98, "oxygen_bond_angstrom": 2.24, "share_of_its_oxygens_on_Si": 0.48, "share_of_its_oxygens_on_Hf": 0.35}, "Dy": {"effective_coordination_number": 5.8, "oxygen_bond_angstrom": 2.269, "share_of_its_oxygens_on_Si": 0.18, "share_of_its_oxygens_on_Hf": 0.82}}, "Si_O_Si_bridges": 42, "oxygens_on_one_Si": 12, "O_O_bonds": 0}, "structure_from_the_learned_potentials": {"cell_angstrom": [10.5, 10.5, 30.0], "elements": "O Si O O O O Si O O O Si O O O Si O O Si O Si O Si O O O Si O Si Si O Si Si O O O O Si O O O O O Si O O O O O Si Si Si Si O O O O O O O O Si O O Si Si Si O O Si O Si O Hf O O O Hf Hf Hf O O O Hf Hf O O O Hf Hf O O Hf O O O O Hf O O Hf Hf Hf O O O O O O Hf O Hf O O O O O Hf O Hf Hf O Hf O Hf O O O O O O Hf O Hf O O O O O Hf Hf O O O O Ce O O O Ce O O Ce O O Ce O O O Dy Dy Ce O O Ce O O O", "tags": "10101111011001011011101010001011110111000010000100101010010000010110110022222221112212211212111112211222112221112121212121212121221122121211121111111111111111111111111", "positions_angstrom": [[2.272, 5.315, 14.431], [9.276, 6.598, 8.997], [4.733, 9.652, 11.654], [2.996, 5.014, 5.28], [8.883, 1.682, 11.005], [8.973, 8.388, 12.223], [1.052, 7.782, 16.437], [2.637, 8.143, 16.309], [1.563, 6.036, 7.011], [8.829, 6.302, 10.522], [5.282, 10.184, 13.117], [9.256, 2.443, 7.564], [2.486, 1.594, 9.004], [6.557, 7.761, 12.613], [8.118, 1.306, 7.454], [7.484, 9.88, 10.709], [6.367, 7.55, 15.484], [5.619, 5.34, 8.551], [2.078, 9.728, 11.342], [3.482, 10.209, 10.704], [0.936, 6.224, 16.969], [3.418, 9.474, 7.534], [4.603, 3.569, 12.061], [8.483, 7.932, 8.479], [3.715, 1.313, 11.004], [4.455, 5.193, 5.983], [5.246, 6.572, 5.621], [1.819, 4.564, 6.347], [5.703, 7.654, 14.016], [4.248, 5.209, 7.641], [4.866, 2.001, 11.893], [1.706, 2.801, 9.808], [0.282, 8.992, 17.237], [0.364, 6.758, 12.364], [0.328, 7.123, 8.943], [8.6, 5.705, 16.16], [7.492, 9.056, 12.118], [2.807, 3.934, 10.166], [0.644, 3.569, 8.852], [4.739, 2.2, 7.697], [10.146, 8.079, 6.569], [4.772, 8.794, 6.958], [9.287, 6.745, 12.018], [6.522, 4.073, 8.032], [7.016, 1.912, 6.42], [3.622, 9.763, 9.137], [6.17, 6.789, 8.079], [6.3, 1.761, 11.203], [5.922, 2.996, 6.941], [5.887, 7.631, 6.705], [7.514, 1.012, 10.455], [8.675, 8.676, 7.053], [4.837, 9.065, 14.183], [8.685, 10.321, 7.102], [0.934, 2.197, 11.082], [0.257, 4.085, 6.244], [2.465, 3.141, 6.869], [8.654, 5.832, 13.178], [2.119, 8.528, 7.387], [7.323, 1.287, 8.868], [10.026, 3.853, 7.698], [3.101, 0.407, 6.801], [5.366, 3.873, 5.681], [3.123, 6.296, 13.447], [0.922, 7.451, 7.45], [10.146, 1.881, 12.023], [10.273, 0.497, 12.904], [9.201, 5.213, 8.098], [3.954, 4.651, 11.032], [5.159, 5.237, 10.09], [3.167, 1.871, 7.549], [7.318, 8.254, 6.215], [9.719, 2.405, 23.19], [8.364, 9.409, 24.651], [3.113, 5.905, 24.661], [8.364, 5.904, 24.652], [9.732, 5.904, 23.184], [7.062, 4.152, 24.29], [9.731, 9.406, 23.182], [9.189, 7.693, 18.958], [4.175, 9.365, 21.071], [9.434, 9.36, 21.057], [1.817, 7.654, 24.291], [7.069, 7.655, 24.282], [1.41, 7.721, 19.178], [8.305, 0.669, 22.7], [5.914, 2.407, 24.719], [0.349, 2.25, 19.159], [8.044, 7.724, 20.593], [3.055, 4.147, 22.71], [9.6, 0.618, 19.178], [1.809, 0.657, 24.298], [9.393, 5.856, 21.021], [1.717, 2.292, 20.656], [4.209, 2.397, 21.119], [7.545, 9.815, 17.1], [6.137, 9.925, 18.382], [0.661, 2.405, 24.72], [5.584, 4.152, 22.906], [5.491, 2.5, 19.539], [2.757, 4.091, 20.607], [4.479, 5.905, 23.188], [0.336, 4.152, 22.907], [5.924, 5.91, 24.71], [4.156, 4.076, 19.12], [9.484, 2.464, 20.98], [3.068, 7.657, 22.706], [5.583, 0.659, 22.906], [4.467, 2.406, 23.197], [0.053, 3.817, 15.775], [3.009, 0.51, 20.593], [4.283, 5.906, 21.003], [5.925, 9.403, 24.712], [4.002, 7.442, 18.881], [5.594, 7.656, 22.894], [6.365, 7.564, 18.141], [7.062, 0.658, 24.289], [4.412, 0.829, 19.056], [4.479, 9.407, 23.19], [4.583, 7.66, 16.81], [3.105, 2.408, 24.679], [2.862, 7.678, 20.585], [8.306, 4.146, 22.702], [8.122, 4.198, 20.554], [0.672, 5.908, 24.715], [1.716, 0.392, 18.905], [3.113, 9.408, 24.662], [6.929, 2.538, 20.968], [0.335, 0.659, 22.907], [3.054, 0.669, 22.711], [5.304, 5.869, 19.196], [6.7, 4.136, 18.816], [1.811, 4.152, 24.297], [8.356, 2.407, 24.67], [8.27, 2.224, 15.818], [0.346, 7.656, 22.897], [6.966, 1.238, 18.858], [8.319, 7.657, 22.697], [8.151, 0.773, 20.555], [0.268, 9.354, 19.382], [1.765, 5.81, 20.792], [0.671, 9.402, 24.713], [4.83, 1.22, 13.342], [1.661, 9.444, 20.914], [10.385, 5.392, 14.42], [6.92, 6.029, 20.483], [3.28, 5.797, 11.917], [0.174, 7.728, 15.026], [8.186, 3.886, 16.928], [7.012, 9.462, 20.236], [3.23, 2.472, 16.533], [2.658, 4.379, 16.761], [1.52, 0.174, 14.996], [4.646, 6.429, 14.042], [0.961, 9.019, 13.026], [4.621, 9.671, 17.057], [2.565, 7.809, 13.415], [10.066, 2.99, 13.214], [0.276, 5.89, 19.184], [8.266, 7.899, 16.808], [2.571, 0.345, 16.803], [6.94, 10.175, 13.165], [4.483, 5.634, 17.067], [10.235, 1.641, 15.13], [1.537, 4.015, 18.771], [0.566, 1.71, 17.12], [9.392, 3.924, 18.889]]}, "structure_after_r2SCAN": {"cell_angstrom": [10.5, 10.5, 30.0], "elements": "O Si O O O O Si O O O Si O O O Si O O Si O Si O Si O O O Si O Si Si O Si Si O O O O Si O O O O O Si O O O O O Si Si Si Si O O O O O O O O Si O O Si Si Si O O Si O Si O Hf O O O Hf Hf Hf O O O Hf Hf O O O Hf Hf O O Hf O O O O Hf O O Hf Hf Hf O O O O O O Hf O Hf O O O O O Hf O Hf Hf O Hf O Hf O O O O O O Hf O Hf O O O O O Hf Hf O O O O Ce O O O Ce O O Ce O O Ce O O O Dy Dy Ce O O Ce O O O", "tags": "10101111011001011011101010001011110111000010000100101010010000010110110022222221112212211212111112211222112221112121212121212121221122121211121111111111111111111111111", "positions_angstrom": [[2.426, 5.181, 14.343], [9.276, 6.598, 8.997], [4.835, 9.628, 11.598], [2.996, 5.014, 5.28], [8.969, 1.704, 10.941], [9.083, 8.352, 12.222], [1.268, 7.556, 16.301], [2.849, 7.92, 16.165], [1.563, 6.036, 7.011], [8.834, 6.302, 10.515], [5.399, 10.124, 13.063], [9.256, 2.443, 7.564], [2.486, 1.594, 9.004], [6.655, 7.718, 12.445], [8.118, 1.306, 7.454], [7.628, 9.883, 10.66], [6.617, 7.401, 15.287], [5.619, 5.34, 8.551], [2.173, 9.723, 11.354], [3.562, 10.199, 10.696], [1.158, 5.993, 16.804], [3.418, 9.474, 7.534], [4.646, 3.531, 12.064], [8.483, 7.932, 8.479], [3.819, 1.298, 10.967], [4.455, 5.193, 5.983], [5.246, 6.572, 5.621], [1.819, 4.564, 6.347], [5.869, 7.57, 13.878], [4.248, 5.209, 7.641], [4.95, 1.968, 11.89], [1.736, 2.82, 9.785], [0.522, 8.777, 17.1], [0.447, 6.664, 12.276], [0.328, 7.123, 8.943], [8.808, 5.473, 16.003], [7.61, 9.024, 12.04], [2.867, 3.927, 10.118], [0.644, 3.569, 8.852], [4.739, 2.2, 7.697], [10.146, 8.079, 6.569], [4.772, 8.794, 6.958], [9.362, 6.699, 11.998], [6.522, 4.073, 8.032], [7.016, 1.912, 6.42], [3.622, 9.763, 9.137], [6.17, 6.789, 8.079], [6.405, 1.751, 11.24], [5.922, 2.996, 6.941], [5.887, 7.631, 6.705], [7.592, 1.018, 10.44], [8.675, 8.676, 7.053], [4.992, 8.97, 14.105], [8.685, 10.321, 7.102], [1.02, 2.215, 11.082], [0.257, 4.085, 6.244], [2.465, 3.141, 6.869], [8.737, 5.779, 13.148], [2.119, 8.528, 7.387], [7.323, 1.287, 8.868], [10.026, 3.853, 7.698], [3.101, 0.407, 6.801], [5.366, 3.873, 5.681], [3.241, 6.224, 13.402], [0.922, 7.451, 7.45], [10.217, 1.866, 11.974], [10.36, 0.471, 12.827], [9.201, 5.213, 8.098], [4.017, 4.602, 11.009], [5.222, 5.207, 10.096], [3.167, 1.871, 7.549], [7.318, 8.254, 6.215], [10.015, 2.116, 22.993], [8.66, 9.12, 24.454], [3.409, 5.616, 24.463], [8.66, 5.616, 24.455], [10.028, 5.615, 22.986], [7.358, 3.864, 24.092], [10.028, 9.117, 22.984], [9.446, 7.398, 18.76], [4.475, 9.088, 20.842], [9.714, 9.075, 20.861], [2.113, 7.366, 24.093], [7.365, 7.367, 24.084], [1.672, 7.456, 19.008], [8.601, 0.38, 22.503], [6.21, 2.118, 24.521], [0.626, 1.998, 19.005], [8.336, 7.433, 20.417], [3.352, 3.858, 22.512], [9.886, 0.358, 18.988], [2.105, 0.368, 24.1], [9.672, 5.576, 20.83], [2.009, 2.024, 20.461], [4.501, 2.118, 20.917], [7.73, 9.55, 16.933], [6.36, 9.64, 18.24], [0.958, 2.116, 24.523], [5.88, 3.864, 22.708], [5.769, 2.225, 19.352], [3.052, 3.83, 20.418], [4.776, 5.616, 22.991], [0.632, 3.864, 22.71], [6.22, 5.621, 24.513], [4.426, 3.791, 18.898], [9.772, 2.183, 20.786], [3.364, 7.368, 22.509], [5.879, 0.37, 22.708], [4.763, 2.118, 23.0], [0.229, 3.616, 15.691], [3.296, 0.229, 20.402], [4.57, 5.603, 20.799], [6.221, 9.115, 24.514], [4.251, 7.136, 18.686], [5.89, 7.368, 22.697], [6.586, 7.258, 17.92], [7.358, 0.369, 24.092], [4.668, 0.584, 18.828], [4.775, 9.118, 22.992], [4.814, 7.369, 16.616], [3.401, 2.119, 24.481], [3.131, 7.402, 20.396], [8.602, 3.857, 22.504], [8.4, 3.924, 20.383], [0.968, 5.62, 24.517], [2.005, 0.104, 18.719], [3.409, 9.119, 24.465], [7.213, 2.266, 20.778], [0.632, 0.371, 22.709], [3.35, 0.38, 22.514], [5.579, 5.591, 19.005], [6.97, 3.856, 18.61], [2.107, 3.863, 24.099], [8.652, 2.118, 24.472], [8.555, 1.911, 15.761], [0.642, 7.367, 22.7], [7.23, 0.935, 18.708], [8.615, 7.368, 22.499], [8.432, 0.487, 20.366], [0.544, 9.091, 19.215], [2.043, 5.534, 20.6], [0.968, 9.114, 24.516], [4.92, 1.149, 13.322], [1.948, 9.18, 20.739], [10.51, 5.226, 14.31], [7.2, 5.748, 20.268], [3.363, 5.777, 11.861], [0.297, 7.53, 14.943], [8.422, 3.633, 16.788], [7.297, 9.159, 20.047], [3.512, 2.185, 16.274], [2.864, 4.077, 16.592], [1.679, -0.089, 14.828], [4.775, 6.37, 13.983], [1.059, 8.926, 12.984], [4.831, 9.375, 16.921], [2.667, 7.724, 13.395], [10.149, 2.974, 13.165], [0.535, 5.628, 19.007], [8.528, 7.66, 16.646], [2.859, 0.053, 16.648], [7.055, 10.122, 13.104], [4.653, 5.35, 16.839], [10.516, 1.476, 15.014], [1.807, 3.768, 18.588], [0.941, 1.519, 16.969], [9.655, 3.646, 18.71]]}, "notes_on_the_results": {"known_limit": "Where our DFT code holds a lanthanide's 4f shell in the core, it uses pslibrary's PAW files with an added f projector. That projector was set by agreement with VASP, so a repeat in VASP isn't wholly independent. "}, "run_times": ["melt and quench of 2 cells with the learned potential PET-MAD, 64 runs (167 atoms): 2,269 to 6,037 s each on 4 vCPUs (AMD EPYC, Intel Xeon).", "r²SCAN relaxation in our DFT code, 127 runs (167 atoms): 453 to 4,989 s each on 16 vCPUs (AMD EPYC, Intel Xeon).", "HSE06 single point in our DFT code, 4 runs (167 atoms): 740 to 1,771 s each on 16 vCPUs (Intel Xeon).", "r²SCAN relaxation in our DFT code, with no result as it passed its time limit: 21,604 s on 16 vCPUs (Intel Xeon)."]}